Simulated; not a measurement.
{"material": "amorphous Sc₀.₈Ba₀.₂O₁.₄ on 4H-SiC", "family": "amorphous insulators on GaN and silicon carbide", "design": {"channel": "4H-SiC", "host": "Sc", "guest": "Ba", "share": 0.2, "nitrogen": 0}, "what": "one cell of amorphous Sc₀.₈Ba₀.₂O₁.₄", "formula": "Ba9Sc36O63", "method": "Quenched from the melt with the learned potential PET-MAD, which also gave the vibrations, and relaxed with its cell in r²SCAN (our DFT code). The gap with vibrations is from one snapshot, so its difference from the gap at rest is noisy. A gap is at Γ. It passes over one filled level for every 20 anions, and up to as many empty ones that are spread over fewer than ten atoms. Our DFT code is version 0.2.0, and VASP is version 6.6.1, in our patched build r10. PET-MAD gives forces in two ways, as the gradient of its energy and by a quicker direct prediction, which needn't agree with it. This cell was quenched with the gradient, and the glasses in the method's own check against measurements with the direct forces. The optical permittivity is from r²SCAN in VASP.", "check_against_measurements": {"summary": "Barriers for holes were compared with 18 photoemission values from three groups, mostly of simple oxides on GaN. A change of insulator within one group's values was 0.63 eV off, against 1.03 eV for predicting no change, but among the metal oxides alone it was hardly better than predicting no change. Barriers for electrons failed the same check (1.6 eV off, no better than no change), and oxynitrides, the interface's own dipole and the other properties are unchecked.", "properties": {"barrier for holes": {"bar": "missed, with an error in a change of 0.63 eV, where 0.5 was allowed and predicting no change gives 1.03", "least_change_taken_as_resolved": "0.65 eV"}}, "failed": {"barrier for electrons": "an error in a change of 1.63 eV, against a bar of 0.50 and 1.60 for predicting no change"}}, "known_limit": "Against 12 measured cases on GaN and SiC, ten of this method's conduction edges were within about 0.8 eV, as often high as low. MgO's was about 3 eV too low, and that of an oxide of Al and Ti 1.5 eV too high. So a change in the barrier for electrons between insulators was no better than predicting none.", "caveats": ["By our own rule, a cell is partly crystallised if its cations' strongest Bragg peak is over half a perfect crystal's. Glassy ones have 0.15 to 0.4 of it, and some lie between.", "The hybrid's gaps of these glasses can miss those of real films by about 2 eV either way. Silica's is 9.9 eV against a measured 8.9 (Afanas'ev and Stesmans, 2000), and MgO's barriers on GaN are 2.3 eV for holes and 0.1 for electrons, against a measured 1.2 and 2.8 (Supardan and colleagues, 2019)."], "quench_ps": 13.8, "partly_crystallised": false, "density_g_cm3": 3.841, "optical_permittivity_zz": 3.681, "gap_ev": {"r2scan": 3.835, "hse06": 4.826, "dielectric_dependent_pbe0": 5.752, "dielectric_dependent_pbe0_with_vibrations": 5.482}, "cations": {"Ba": {"anions_around": 6.556, "median_bond_angstrom": 2.734}, "Sc": {"anions_around": 5.0, "median_bond_angstrom": 2.066}}, "largest_force_left_ev_angstrom": 0.036, "structure_from_learned_potential": {"lattice_angstrom": [[11.868, 0.0, 0.0], [0.0, 11.868, 0.0], [0.0, 0.0, 11.868]], "sites_fractional": [["O", 0.0107, 0.2265, 0.7288], ["O", 0.0172, 0.4067, 0.0965], ["O", 0.5607, 0.4843, 0.8052], ["Sc", 0.1075, 0.5331, 0.0146], ["O", 0.6624, 0.7465, 0.9331], ["O", 0.8424, 0.0468, 0.8646], ["Sc", 0.6956, 0.1346, 0.8404], ["Sc", 0.0024, 0.6406, 0.7891], ["Sc", 0.5245, 0.0862, 0.1106], ["O", 0.0412, 0.9843, 0.7635], ["Sc", 0.9635, 0.9325, 0.8945], ["O", 0.6298, 0.1974, 0.1791], ["O", 0.9782, 0.9171, 0.3273], ["Sc", 0.4678, 0.8798, 0.5628], ["Sc", 0.8001, 0.2009, 0.2152], ["O", 0.3275, 0.5103, 0.4846], ["Sc", 0.622, 0.3212, 0.0522], ["Sc", 0.048, 0.3138, 0.2336], ["O", 0.8398, 0.802, 0.1145], ["O", 0.4485, 0.6905, 0.9765], ["Ba", 0.5101, 0.5712, 0.5988], ["Sc", 0.8232, 0.4689, 0.3957], ["Sc", 0.7351, 0.9003, 0.1908], ["Sc", 0.9906, 0.008, 0.1901], ["O", 0.5726, 0.1417, 0.7236], ["O", 0.8789, 0.6171, 0.674], ["Sc", 0.2169, 0.1583, 0.3229], ["O", 0.1692, 0.0265, 0.2201], ["O", 0.3567, 0.9822, 0.674], ["O", 0.6699, 0.5237, 0.4266], ["Ba", 0.2854, 0.536, 0.2828], ["O", 0.9746, 0.0805, 0.5342], ["O", 0.9103, 0.3789, 0.5363], ["O", 0.3167, 0.5852, 0.7095], ["Sc", 0.5885, 0.5797, 0.9423], ["O", 0.409, 0.1033, 0.2359], ["Ba", 0.0031, 0.2296, 0.9514], ["O", 0.092, 0.2467, 0.3911], ["O", 0.053, 0.9538, 0.0364], ["Ba", 0.7766, 0.4321, 0.747], ["O", 0.5572, 0.0421, 0.9436], ["O", 0.1189, 0.6644, 0.4345], ["O", 0.3817, 0.2193, 0.824], ["Sc", 0.8486, 0.4674, 0.0799], ["Sc", 0.5127, 0.3105, 0.7703], ["Ba", 0.1861, 0.1063, 0.6462], ["Ba", 0.9855, 0.6991, 0.2369], ["O", 0.9538, 0.6055, 0.0332], ["O", 0.2022, 0.3692, 0.6468], ["O", 0.4745, 0.4339, 0.2694], ["Sc", 0.7193, 0.7261, 0.4273], ["O", 0.1807, 0.6317, 0.1225], ["Sc", 0.5299, 0.8489, 0.9525], ["Sc", 0.6807, 0.1236, 0.5704], ["O", 0.8614, 0.8077, 0.5258], ["O", 0.7331, 0.879, 0.3537], ["O", 0.7764, 0.999, 0.6141], ["Sc", 0.0349, 0.3686, 0.6569], ["O", 0.784, 0.1414, 0.4177], ["O", 0.9867, 0.1766, 0.1734], ["O", 0.0313, 0.4663, 0.7936], ["O", 0.3385, 0.7646, 0.5585], ["Sc", 0.3096, 0.7284, 0.0605], ["Ba", 0.2108, 0.8634, 0.3764], ["O", 0.777, 0.2063, 0.6987], ["O", 0.6026, 0.767, 0.5455], ["O", 0.2294, 0.4127, 0.9435], ["O", 0.5424, 0.0419, 0.5218], ["O", 0.2386, 0.3032, 0.2117], ["Sc", 0.2348, 0.6342, 0.5601], ["O", 0.3207, 0.888, 0.999], ["Ba", 0.736, 0.813, 0.7144], ["Sc", 0.8619, 0.9616, 0.4523], ["O", 0.6441, 0.2836, 0.8897], ["O", 0.7855, 0.5128, 0.226], ["Sc", 0.6137, 0.5308, 0.257], ["O", 0.0987, 0.6853, 0.6608], ["O", 0.356, 0.7468, 0.2184], ["O", 0.567, 0.9135, 0.1383], ["Sc", 0.4959, 0.8185, 0.2657], ["Sc", 0.41, 0.2865, 0.2354], ["O", 0.8896, 0.325, 0.3106], ["O", 0.5112, 0.8762, 0.79], ["Sc", 0.2124, 0.0048, 0.0594], ["O", 0.9132, 0.7756, 0.8594], ["Sc", 0.3119, 0.2689, 0.9688], ["O", 0.818, 0.0397, 0.1695], ["O", 0.7652, 0.5415, 0.9415], ["O", 0.1578, 0.6314, 0.8832], ["O", 0.4339, 0.9021, 0.393], ["O", 0.6072, 0.6973, 0.2848], ["Sc", 0.9678, 0.6817, 0.5396], ["Sc", 0.4273, 0.0759, 0.4083], ["Sc", 0.9305, 0.2268, 0.4542], ["Sc", 0.8225, 0.7038, 0.9821], ["O", 0.8765, 0.623, 0.4085], ["Ba", 0.2782, 0.7947, 0.7771], ["O", 0.5965, 0.4838, 0.0813], ["Sc", 0.4551, 0.0464, 0.7901], ["O", 0.364, 0.2473, 0.4027], ["O", 0.4525, 0.2554, 0.0639], ["O", 0.7953, 0.3047, 0.0729], ["Sc", 0.3361, 0.3552, 0.5342], ["Sc", 0.9101, 0.0878, 0.6944], ["O", 0.2048, 0.146, 0.9789], ["Sc", 0.2164, 0.4898, 0.7927], ["O", 0.2637, 0.0557, 0.4463], ["O", 0.4777, 0.3508, 0.6145]]}, "structure_after_r2scan": {"lattice_angstrom": [[11.696, 0.203, 0.29], [0.203, 11.884, -0.188], [0.29, -0.188, 12.028]], "sites_fractional": [["O", 0.0076, 0.2296, 0.7204], ["O", 0.0123, 0.4059, 0.0963], ["O", 0.564, 0.4831, 0.812], ["Sc", 0.103, 0.5338, 0.0157], ["O", 0.6647, 0.7481, 0.9355], ["O", 0.848, 0.0529, 0.8653], ["Sc", 0.6947, 0.131, 0.8421], ["Sc", 0.9972, 0.6381, 0.7801], ["Sc", 0.5278, 0.0888, 0.1102], ["O", 0.0511, 0.9852, 0.7608], ["Sc", 0.9691, 0.9358, 0.8908], ["O", 0.6229, 0.2074, 0.1818], ["O", 0.9787, 0.9178, 0.3215], ["Sc", 0.4639, 0.8853, 0.5607], ["Sc", 0.799, 0.2074, 0.2018], ["O", 0.3421, 0.5133, 0.4821], ["Sc", 0.6184, 0.326, 0.0542], ["Sc", 0.044, 0.3065, 0.2248], ["O", 0.8422, 0.8105, 0.1152], ["O", 0.4555, 0.6849, 0.9941], ["Ba", 0.5162, 0.5744, 0.6114], ["Sc", 0.8179, 0.4642, 0.3967], ["Sc", 0.7312, 0.9034, 0.2005], ["Sc", 0.9869, 0.0059, 0.1852], ["O", 0.5709, 0.1326, 0.7314], ["O", 0.8723, 0.6186, 0.6704], ["Sc", 0.2231, 0.1585, 0.3177], ["O", 0.1659, 0.0292, 0.2196], ["O", 0.3589, 0.9805, 0.6849], ["O", 0.6609, 0.5266, 0.4266], ["Ba", 0.2732, 0.5372, 0.2873], ["O", 0.9797, 0.0759, 0.5305], ["O", 0.9075, 0.3745, 0.532], ["O", 0.3105, 0.5822, 0.7058], ["Sc", 0.6003, 0.5823, 0.9434], ["O", 0.4048, 0.1038, 0.2323], ["Ba", 0.0034, 0.2324, 0.9428], ["O", 0.0844, 0.2431, 0.3785], ["O", 0.0582, 0.9522, 0.0309], ["Ba", 0.7847, 0.4237, 0.7448], ["O", 0.5582, 0.0401, 0.9461], ["O", 0.1251, 0.6589, 0.4327], ["O", 0.382, 0.2247, 0.8304], ["Sc", 0.8379, 0.4722, 0.0772], ["Sc", 0.5158, 0.3093, 0.7742], ["Ba", 0.1974, 0.1123, 0.6468], ["Ba", 0.9761, 0.7007, 0.2411], ["O", 0.946, 0.6071, 0.0467], ["O", 0.2122, 0.359, 0.6366], ["O", 0.4757, 0.4384, 0.2516], ["Sc", 0.7179, 0.7272, 0.4297], ["O", 0.1808, 0.629, 0.1201], ["Sc", 0.5237, 0.8488, 0.9606], ["Sc", 0.6761, 0.1196, 0.5791], ["O", 0.8644, 0.8059, 0.5225], ["O", 0.7374, 0.8767, 0.3593], ["O", 0.7782, 0.9959, 0.6219], ["Sc", 0.041, 0.3618, 0.6389], ["O", 0.7801, 0.131, 0.4335], ["O", 0.9824, 0.1744, 0.1558], ["O", 0.0312, 0.4645, 0.77], ["O", 0.3344, 0.7715, 0.5626], ["Sc", 0.3095, 0.7278, 0.0707], ["Ba", 0.1997, 0.8719, 0.3861], ["O", 0.7735, 0.2035, 0.7004], ["O", 0.6012, 0.7703, 0.5522], ["O", 0.2181, 0.408, 0.9361], ["O", 0.536, 0.0454, 0.5233], ["O", 0.239, 0.3012, 0.2074], ["Sc", 0.2396, 0.6382, 0.5594], ["O", 0.3282, 0.8838, 0.0047], ["Ba", 0.7347, 0.8125, 0.7178], ["Sc", 0.8612, 0.9599, 0.4546], ["O", 0.6407, 0.2817, 0.8936], ["O", 0.7883, 0.5096, 0.2331], ["Sc", 0.6147, 0.5351, 0.2602], ["O", 0.0944, 0.6903, 0.6568], ["O", 0.3436, 0.7492, 0.2271], ["O", 0.5657, 0.9164, 0.1427], ["Sc", 0.4885, 0.8165, 0.2612], ["Sc", 0.415, 0.2887, 0.234], ["O", 0.8792, 0.3132, 0.3104], ["O", 0.5048, 0.8717, 0.8032], ["Sc", 0.2143, 0.0062, 0.0602], ["O", 0.9165, 0.7798, 0.8591], ["Sc", 0.3076, 0.2712, 0.978], ["O", 0.8121, 0.0415, 0.1773], ["O", 0.78, 0.5473, 0.9287], ["O", 0.1428, 0.6219, 0.8778], ["O", 0.4351, 0.9036, 0.3926], ["O", 0.6093, 0.7028, 0.286], ["Sc", 0.9674, 0.676, 0.5371], ["Sc", 0.4342, 0.0775, 0.4031], ["Sc", 0.9243, 0.2193, 0.4512], ["Sc", 0.8263, 0.7109, 0.983], ["O", 0.8749, 0.6152, 0.4119], ["Ba", 0.269, 0.7974, 0.7809], ["O", 0.6263, 0.4917, 0.0814], ["Sc", 0.4512, 0.0451, 0.8027], ["O", 0.374, 0.252, 0.3987], ["O", 0.4526, 0.2557, 0.063], ["O", 0.7946, 0.3048, 0.0649], ["Sc", 0.3553, 0.3596, 0.5322], ["Sc", 0.9143, 0.0861, 0.6907], ["O", 0.2093, 0.143, 0.9779], ["Sc", 0.2114, 0.4817, 0.7861], ["O", 0.2683, 0.0645, 0.4447], ["O", 0.4927, 0.3476, 0.6187]]}, "run_times": ["r²SCAN and HSE06 on the channel's crystal in our DFT code (8 atoms): 8 s on 16 vCPUs (Intel Xeon).", "melt and quench of the insulator on the channel with PET-MAD, 10 runs (276 atoms): 620 to 1,332 s each on 16 vCPUs (AMD EPYC, Intel Xeon).", "r²SCAN relaxation of the stack in our DFT code, 10 runs (372 atoms): 246 to 1,023 s each on 16 vCPUs (AMD EPYC, Intel Xeon).", "melt, quench and vibrations of the glass with PET-MAD, on its energy's gradient, 6 runs (108 atoms): 1,756 to 2,033 s each on 4 vCPUs (Intel Xeon).", "r²SCAN relaxation of the glass in our DFT code, 6 runs (108 atoms): 149 to 285 s each on 16 vCPUs (AMD EPYC, Intel Xeon).", "levels of the glass in our DFT code, once with HSE06 and twice with dielectric-dependent PBE0, 6 runs (108 atoms): 293 to 520 s each on 16 vCPUs (AMD EPYC, Intel Xeon)."]}